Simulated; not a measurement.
{"formula": "LaRhAs", "space_group": "P6_3/mmc", "property": "optical response and colour of a metal", "method": {"name": "r²SCAN", "program": "dft", "known_error": "In our tests on 21 metals, its reflectance near 633 nm missed the measured one by 4 percentage points in the median, but by 19 to 28 in copper, TiN and AuAl₂, and in an earlier test by 38 in VN."}, "notes": ["The spectrum is that of independent particles, without local fields or spin–orbit coupling. The free electrons' damping isn't calculated, but taken as 0.1 eV. The transitions between bands are smeared by 0.1 eV, and their lifetimes, which would smooth peaks and dips, are left out.", "A reflectance is a flat surface's at normal incidence, and the colour is that of its mirror reflection in daylight. They and ε are means over polarisations. The film is free-standing and has that mean ε, and the sunlight is AM1.5G. The sphere is far smaller than the wavelength, and a value for a range is a mean over photon energy. The dip is the lowest clear local minimum from 390 to 750 nm, and its place is only rough.", "r²SCAN misplaces the f levels of La, so the transitions from or to them are unreliable.", "The lowest plasmon is taken as the first energy at which ε₁ rises through zero with an ε₂ under 2, or under 5 if that zero is sharp. The strongest peak of energy loss can lie far higher. Over 8 eV ε₁ often grazes zero, so the plasmon can be many eV wide, and another zero could have counted. Its energy hasn't been tested against measurement."], "values": {"unscreened_plasma_energy_of_free_electrons_eV": 4.24, "least_unscreened_plasma_energy_over_polarisations_eV": 2.47, "polarisation_of_plasmon_and_onset": "across c", "lowest_plasmon_eV": 13.67, "interband_onset_eV": null, "reflectance_percent": {"450 nm": 46, "550 nm": 36, "633 nm": 48, "650 nm": 49}, "permittivity_at_633_nm": {"ε1": -0.36, "ε2": 12}, "dip_in_reflectance": {"wavelength_nm": 520, "reflectance_percent": 30}, "interband_ε2": {"0.5 eV": 30, "0.75 eV": 32, "1 eV": 29, "1.25 eV": 17, "1.5 eV": 12, "2 eV": 11, "3 eV": 12, "5 eV": 7.9}, "plasmonic_quality_−ε1/ε2_at_633_nm": 0.03, "colour_CIELAB": {"L*": 69, "a*": 15, "b*": -6, "C*": 16}, "sunlight_absorbed_by_an_opaque_piece_percent": 47, "daylight_through_a_10_nm_film_percent": 43, "width_of_hyperbolic_range_eV": 0.0, "absorption_of_a_small_sphere_in_water_um2_per_um3": {"400 to 700 nm": 19, "700 to 1350 nm": 7.4}, "mean_interband_ε2_from_800_to_2500_nm": 24}, "structure": {"cell": {"a": 4.266, "c": 8.389}, "sites": [["La", "2a", 0, 0, 0], ["Rh", "2c", "1/3", "2/3", 0.25], ["As", "2d", "1/3", "2/3", 0.75]], "relaxed_in": "r²SCAN", "starting_structure": "a calculated one from the Alexandria database"}, "ground_state": {"method": "r²SCAN", "program": "dft", "energy_above_hull_meV_per_atom": 23, "magnetic_order": "none"}, "notes_on_the_results": {"notes": ["The free electrons' plasma energy is 4.24 eV (4.9 across c and 2.5 along c). The plasmon is given for light polarised across c, where the crystal conducts best. That polarisation's ε₁ first rises through zero at 2.26 eV, but with an ε₂ of 5.2 that is too damped to count as a plasmon. The lowest zero that is sharp, or has little loss, is the plasmon at 13.67 eV.", "Up to 8 eV, the mean ε₂ of the transitions between bands has local peaks of 32 at 0.7 eV, 14 at 2.7 eV, 9.0 at 4.7 eV and 8.1 at 7.2 eV. For light polarised across c, the ε₂ of the transitions between bands is already over 1 at 0.3 eV, the lowest energy that is looked at, so no onset is given. A clear window, in which it stays under 1 just above the plasmon, is looked for only where the plasmon lies under 5 eV.", "At 633 nm, by axis, ε is −3.4 + 10i across c and 5.7 + 15i along c. Depending on the polarisation, it reflects 51% across c and 44% along c, a contrast of 7 points.", "Between 0.5 and 5 eV, a small sphere of it in water absorbs with its most prominent peak at 2.20 eV, where its cross-section for each volume is 26 μm² per μm³ and ε is −1.4 + 6.0i for the polarisation that absorbs most. By 5 eV that cross-section has risen further, to 53. The sphere's plasmon needs ε₁ near −3.5 and a small ε₂.", "From 0.45 eV to 2.25 eV, ε₁ is negative for one polarisation and positive for another, and that is the widest of several such stretches. But to count as hyperbolic it has to be larger in size than ε₂ in both, and no such range is 0.05 eV wide. Within that stretch it comes nearest at 0.52 eV, where ε is −50 + 61i across c and 8.8 + 9.9i along c.", "The remaining notes are on the crystal's structure and ground state.", "The crystal lies 23 meV per atom above another structure of this formula, a measured one (COD 1532308) in space group I4_1md."]}, "run_times": {"this_property": ["r²SCAN single point with independent-particle optics (6 atoms, 600 k-points, 116 bands, k·p interpolation between the k-points): 93 s on 4 vCPUs (Intel Xeon)."]}}